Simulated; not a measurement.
{"material": "amorphous SiO₂/largely crystalline HfO₂ with an oxide layer of 75% Nb and 25% Ac", "family": "dipole layers between amorphous silica and largely crystalline hafnia", "design": {"dopant": "Ac", "codopant": "Nb", "share": 75}, "added_cations_1e14_per_cm2": {"Ac": 1.81, "Nb": 5.44}, "method": "Learned potentials made this structure. NEP89 quenched the two films, and PET-MAD relaxed them, and then, with every mass set to 25 u, melted the middle of the stack at 5000 K, held it at 3200 K for 4.5 ps, cooled it to 1400 K in 9 ps and then to 100 K, and relaxed it. r²SCAN at 500 eV (PAW, Γ point, dipole correction) then relaxed it for up to 12 steps, towards 0.12 eV/Å. Atoms tagged 0 stayed where the potentials put them, and those tagged 2 moved as one body. The undoped stacks' and crystalline oxides' values were calculated beforehand in the DFT code, with the same PAW files. A threshold shift is the vacuum step of a blank, which is the same stack with a layer of HfO₂, less this stack's.", "check_against_measurements": "This method missed its check: for six elements, differences between mean shifts were 0.32 V off, where 0.25 was allowed and predicting no change gives 0.44. That supports a large change's direction, and not its size. The other quantities are unchecked. No measured shift was compared for Ac. No measured shift was compared for Nb.", "limits": "There is no silicon channel, gate metal or fixed charge, and the layer was put at the interface by hand. The potentials have no explicit long-range electrostatics. PET-MAD's energies favour large dipoles more than r²SCAN's do, so it probably exaggerates differences between layers. The slab's free faces can set its gap. The melt's height is fixed by an assumed volume for each oxide, which the added thickness mostly repeats.", "note": "This is one small glass. Its step scatters from glass to glass by 0.6 to 1.2 V, depending on the layer, so only the mean of many is a prediction. A state's shares are as the DFT code divides it among the atoms, and another division would give other shares.", "zero_of_the_shifts": "The blank only adds HfO₂ to HfO₂, which should shift nothing, yet its vacuum step lies 0.26 ± 0.05 V from that of the stack with no layer, for an unknown cause. So the zero of these shifts is unsure by about that much, and those from the blank were mostly more negative than the measured ones. This layer's mean shift is negative from the blank and positive from the stack with no layer, so the calculation doesn't show which way it moves a threshold.", "threshold_shift_of_all_cells_V": {"mean": -0.181, "standard_error": 0.074, "cells": 128, "mean_from_the_stack_with_no_layer": 0.084}, "r2SCAN": {"vacuum_step_hafnia_less_silica_eV": -1.958, "slab_gap_eV": 3.011, "highest_filled_state_shares": {"O": 0.91, "Si": 0.03, "Hf": 0.0, "Nb": 0.0, "Ac": 0.05}, "lowest_empty_state_shares": {"O": 0.34, "Si": 0.0, "Hf": 0.07, "Nb": 0.59, "Ac": 0.0}, "threshold_shift_V": 0.535, "largest_force_left_eV_per_angstrom": 0.107, "dopants": {"Ac": {"effective_coordination_number": 5.02, "oxygen_bond_angstrom": 2.484, "share_of_its_oxygens_on_Si": 0.5, "share_of_its_oxygens_on_Hf": 0.1}, "Nb": {"effective_coordination_number": 4.83, "oxygen_bond_angstrom": 1.924, "share_of_its_oxygens_on_Si": 0.04, "share_of_its_oxygens_on_Hf": 0.74}}, "Si_O_Si_bridges": 45, "oxygens_on_one_Si": 6, "O_O_bonds": 0}, "structure_from_the_learned_potentials": {"cell_angstrom": [10.5, 10.5, 30.0], "elements": "O O Si O O O O O O Si Si O Si Si Si O O O Si O O O Si O O O Si Si O O Si O O O Si O Si O O Si O O O O O Si O Si O Si Si O O Si Si Si O O O O O Si O O O O Si Si O O O O Hf Hf O Hf O O Hf O Hf O O Hf Hf O Hf O Hf O O O O O O Hf O O O O O Hf O Hf O O Hf Hf O O Hf O O O O O O O O O Hf O O O O Hf O O Hf Hf Hf O O Hf O Hf Hf O O O O O Hf O O Nb Ac Ac O O O O Nb O O O O Nb O O Nb Nb O O O O O O O Nb", "tags": "10000100011111010100010000011110100100011101110110011100100100010010101011121212111122212122221111112211112121212221212212112212111122222222112211111111111111111111111111", "positions_angstrom": [[5.044, 4.434, 10.301], [2.27, 1.735, 8.538], [4.449, 5.534, 6.34], [8.019, 7.15, 5.348], [8.524, 3.012, 6.572], [10.23, 5.286, 10.546], [5.318, 6.712, 5.6], [0.569, 9.319, 8.788], [6.514, 10.289, 7.838], [3.061, 0.795, 9.642], [0.676, 8.084, 12.292], [5.791, 8.878, 9.882], [10.472, 2.6, 12.674], [2.882, 10.196, 12.258], [6.81, 8.898, 8.656], [9.463, 3.762, 13.278], [5.598, 1.404, 5.975], [8.331, 9.03, 9.275], [6.651, 0.181, 6.24], [6.735, 7.722, 7.546], [9.37, 0.597, 7.992], [3.393, 0.828, 13.371], [8.494, 4.187, 7.685], [1.124, 5.967, 8.463], [9.398, 8.479, 7.039], [2.342, 7.92, 7.317], [1.857, 1.486, 6.95], [9.655, 3.782, 10.33], [4.629, 0.928, 10.093], [9.858, 8.854, 11.89], [8.151, 2.913, 12.641], [7.057, 4.287, 8.385], [3.332, 2.98, 11.728], [2.818, 5.676, 6.246], [5.484, 4.293, 8.73], [1.337, 2.404, 13.472], [4.62, 2.615, 6.473], [8.17, 0.663, 5.803], [8.886, 5.684, 7.269], [5.354, 10.139, 10.846], [1.299, 7.274, 11.004], [3.871, 5.325, 12.673], [1.88, 10.378, 6.718], [4.209, 9.433, 11.786], [0.258, 2.836, 11.087], [1.155, 5.934, 10.1], [4.791, 5.529, 7.936], [3.757, 4.952, 14.269], [6.58, 0.117, 11.72], [1.972, 9.331, 7.952], [1.638, 6.504, 6.997], [8.21, 3.454, 11.07], [9.203, 1.505, 12.707], [3.723, 4.494, 11.262], [9.27, 1.555, 6.668], [6.573, 7.714, 5.926], [0.416, 7.226, 13.666], [0.367, 1.914, 6.391], [4.869, 4.063, 5.741], [7.446, 0.109, 15.334], [4.868, 2.918, 8.074], [9.285, 6.987, 6.386], [3.149, 9.836, 8.944], [7.095, 7.633, 14.173], [9.59, 3.572, 8.713], [6.321, 9.27, 5.453], [2.934, 2.369, 13.164], [9.541, 9.507, 8.295], [2.224, 0.583, 11.042], [3.066, 2.214, 6.153], [2.473, 5.051, 10.426], [0.346, 6.641, 5.995], [5.016, 4.366, 20.451], [8.503, 4.457, 20.486], [10.297, 0.444, 20.918], [3.169, 0.702, 23.115], [6.508, 0.446, 20.985], [8.418, 9.794, 22.636], [4.755, 9.676, 20.544], [6.667, 7.389, 24.649], [10.284, 1.78, 19.217], [1.574, 0.663, 19.012], [10.168, 3.172, 20.78], [8.456, 9.739, 20.491], [10.168, 5.95, 23.126], [3.164, 4.575, 24.6], [8.422, 3.285, 24.222], [6.819, 3.186, 20.615], [4.92, 8.536, 24.22], [5.259, 3.103, 18.724], [1.42, 7.066, 22.834], [4.917, 1.82, 22.829], [4.919, 7.068, 22.831], [3.166, 9.826, 24.583], [4.33, 8.6, 18.674], [6.676, 7.044, 19.121], [6.827, 0.855, 17.64], [0.085, 4.115, 16.321], [9.445, 9.068, 15.725], [6.656, 8.554, 20.371], [10.167, 7.388, 24.649], [3.168, 5.949, 23.126], [3.12, 0.322, 21.085], [1.431, 4.258, 20.539], [1.812, 9.168, 12.836], [3.203, 8.299, 20.83], [6.668, 5.952, 23.123], [3.14, 2.084, 18.583], [10.172, 2.135, 24.643], [7.756, 5.658, 16.101], [8.418, 8.539, 24.221], [1.247, 3.169, 18.752], [8.423, 4.544, 22.643], [1.422, 1.819, 22.824], [1.414, 9.791, 22.636], [8.828, 3.512, 18.609], [6.671, 9.831, 24.592], [10.212, 5.734, 20.877], [4.924, 9.792, 22.637], [10.173, 4.578, 24.6], [1.472, 9.699, 20.514], [3.168, 2.132, 24.649], [6.737, 5.691, 20.935], [6.796, 2.702, 13.395], [4.914, 4.542, 22.644], [4.918, 3.285, 24.224], [10.064, 8.455, 20.633], [6.669, 4.578, 24.594], [0.435, 7.83, 15.544], [1.856, 4.928, 16.97], [10.287, 7.076, 19.164], [0.125, 6.649, 17.091], [8.417, 7.068, 22.832], [10.17, 0.7, 23.116], [6.668, 2.138, 24.645], [1.419, 8.535, 24.221], [6.668, 0.703, 23.118], [3.171, 7.386, 24.652], [10.168, 9.829, 24.591], [8.42, 1.819, 22.83], [5.109, 5.42, 15.032], [3.249, 3.188, 20.343], [1.421, 3.284, 24.222], [1.419, 4.54, 22.641], [3.884, 0.355, 16.832], [6.307, 6.873, 15.551], [5.813, 1.854, 15.438], [8.118, 9.666, 13.119], [3.748, 3.264, 14.268], [4.727, 0.754, 19.266], [8.69, 8.982, 18.505], [9.733, 0.974, 17.303], [3.657, 9.02, 16.811], [4.762, 8.305, 15.555], [2.448, 5.42, 15.086], [1.48, 5.69, 19.055], [8.442, 6.057, 18.996], [6.442, 1.656, 19.343], [3.048, 6.73, 17.432], [3.134, 3.414, 17.101], [8.454, 10.252, 16.948], [8.799, 4.233, 16.798], [1.958, 8.942, 16.039], [1.515, 8.251, 19.02], [4.942, 5.976, 19.163], [6.608, 7.689, 17.257], [8.363, 1.046, 19.563], [7.862, 2.932, 16.046], [3.164, 5.659, 20.93], [3.11, 6.994, 19.339]]}, "structure_after_r2SCAN": {"cell_angstrom": [10.5, 10.5, 30.0], "elements": "O O Si O O O O O O Si Si O Si Si Si O O O Si O O O Si O O O Si Si O O Si O O O Si O Si O O Si O O O O O Si O Si O Si Si O O Si Si Si O O O O O Si O O O O Si Si O O O O Hf Hf O Hf O O Hf O Hf O O Hf Hf O Hf O Hf O O O O O O Hf O O O O O Hf O Hf O O Hf Hf O O Hf O O O O O O O O O Hf O O O O Hf O O Hf Hf Hf O O Hf O Hf Hf O O O O O Hf O O Nb Ac Ac O O O O Nb O O O O Nb O O Nb Nb O O O O O O O Nb", "tags": "10000100011111010100010000011110100100011101110110011100100100010010101011121212111122212122221111112211112121212221212212112212111122222222112211111111111111111111111111", "positions_angstrom": [[5.114, 4.426, 10.296], [2.27, 1.735, 8.538], [4.449, 5.534, 6.34], [8.019, 7.15, 5.348], [8.524, 3.012, 6.572], [10.311, 5.341, 10.55], [5.318, 6.712, 5.6], [0.569, 9.319, 8.788], [6.514, 10.289, 7.838], [3.061, 0.792, 9.639], [0.865, 8.077, 12.13], [5.785, 8.892, 9.875], [10.544, 2.675, 12.656], [2.962, 10.226, 12.277], [6.81, 8.898, 8.656], [9.552, 3.851, 13.268], [5.598, 1.404, 5.975], [8.33, 9.024, 9.275], [6.651, 0.181, 6.24], [6.735, 7.722, 7.546], [9.37, 0.597, 7.992], [3.425, 0.866, 13.392], [8.494, 4.187, 7.685], [1.124, 5.967, 8.463], [9.398, 8.479, 7.039], [2.342, 7.92, 7.317], [1.857, 1.486, 6.95], [9.723, 3.844, 10.312], [4.63, 0.954, 10.057], [10.12, 8.915, 11.661], [8.232, 3.014, 12.61], [7.057, 4.287, 8.385], [3.395, 2.974, 11.705], [2.818, 5.676, 6.246], [5.484, 4.293, 8.73], [1.406, 2.468, 13.459], [4.62, 2.615, 6.473], [8.17, 0.663, 5.803], [8.886, 5.684, 7.269], [5.407, 10.202, 10.808], [1.545, 7.289, 10.875], [3.971, 5.379, 12.549], [1.88, 10.378, 6.718], [4.312, 9.509, 11.814], [0.329, 2.899, 11.068], [1.254, 5.924, 10.069], [4.791, 5.529, 7.936], [3.963, 5.016, 14.134], [6.668, 0.214, 11.604], [1.972, 9.331, 7.952], [1.638, 6.504, 6.997], [8.285, 3.559, 11.056], [9.258, 1.6, 12.675], [3.777, 4.474, 11.205], [9.27, 1.555, 6.668], [6.573, 7.714, 5.926], [0.558, 7.104, 13.406], [0.367, 1.914, 6.391], [4.869, 4.063, 5.741], [7.782, 0.007, 15.14], [4.868, 2.918, 8.074], [9.285, 6.987, 6.386], [3.149, 9.836, 8.944], [7.492, 7.484, 13.902], [9.59, 3.572, 8.713], [6.321, 9.27, 5.453], [3.004, 2.412, 13.16], [9.541, 9.507, 8.295], [2.256, 0.569, 11.057], [3.066, 2.214, 6.153], [2.522, 4.965, 10.346], [0.346, 6.641, 5.995], [5.515, 4.383, 20.141], [8.986, 4.479, 20.177], [10.803, 0.463, 20.623], [3.672, 0.701, 22.814], [7.004, 0.46, 20.697], [8.921, 9.793, 22.335], [5.259, 9.702, 20.246], [7.17, 7.388, 24.349], [10.751, 1.782, 18.888], [2.044, 0.687, 18.72], [10.642, 3.197, 20.452], [8.93, 9.768, 20.194], [10.671, 5.949, 22.825], [3.667, 4.574, 24.299], [8.925, 3.284, 23.922], [7.315, 3.227, 20.342], [5.423, 8.536, 23.919], [5.782, 3.138, 18.4], [1.923, 7.065, 22.533], [5.42, 1.819, 22.528], [5.422, 7.067, 22.531], [3.669, 9.825, 24.282], [4.857, 8.622, 18.41], [7.178, 7.09, 18.833], [7.332, 0.879, 17.424], [0.558, 4.05, 16.038], [9.978, 9.012, 15.493], [7.13, 8.57, 20.114], [10.67, 7.387, 24.348], [3.672, 5.948, 22.825], [3.603, 0.342, 20.785], [1.917, 4.251, 20.254], [1.956, 9.119, 12.853], [3.708, 8.316, 20.559], [7.171, 5.951, 22.822], [3.614, 2.062, 18.288], [10.675, 2.134, 24.342], [8.063, 5.494, 15.885], [8.922, 8.538, 23.92], [1.709, 3.206, 18.43], [8.926, 4.543, 22.342], [1.926, 1.818, 22.523], [1.917, 9.79, 22.335], [9.244, 3.537, 18.277], [7.174, 9.83, 24.291], [10.731, 5.745, 20.599], [5.427, 9.791, 22.336], [10.676, 4.577, 24.3], [1.957, 9.72, 20.218], [3.672, 2.131, 24.349], [7.216, 5.713, 20.649], [6.852, 2.877, 13.326], [5.417, 4.541, 22.343], [5.421, 3.284, 23.924], [10.547, 8.49, 20.331], [7.172, 4.577, 24.293], [0.944, 7.715, 15.236], [2.231, 4.883, 16.802], [10.782, 7.082, 18.902], [0.588, 6.618, 16.847], [8.92, 7.068, 22.531], [10.673, 0.699, 22.816], [7.171, 2.137, 24.345], [1.922, 8.534, 23.92], [7.171, 0.702, 22.817], [3.674, 7.385, 24.351], [10.671, 9.828, 24.29], [8.923, 1.818, 22.529], [5.355, 5.45, 14.838], [3.736, 3.208, 20.027], [1.924, 3.283, 23.921], [1.922, 4.539, 22.34], [4.27, 0.374, 16.65], [6.696, 6.791, 15.298], [6.064, 1.913, 15.36], [8.309, 9.644, 12.841], [3.861, 3.342, 14.196], [5.22, 0.811, 19.02], [9.072, 8.993, 18.242], [10.161, 0.948, 17.039], [4.094, 8.997, 16.556], [5.223, 8.337, 15.309], [2.688, 5.605, 14.945], [1.989, 5.706, 18.799], [8.937, 6.114, 18.774], [6.951, 1.692, 19.063], [3.548, 6.804, 17.186], [3.633, 3.447, 16.852], [8.924, 10.174, 16.606], [9.233, 4.102, 16.416], [2.431, 8.889, 15.742], [2.014, 8.267, 18.752], [5.442, 5.999, 18.873], [7.095, 7.664, 16.95], [8.863, 1.114, 19.366], [8.361, 2.753, 15.708], [3.669, 5.664, 20.645], [3.625, 7.014, 19.077]]}, "run_times": ["melt and quench of 2 cells with the learned potential PET-MAD, 64 runs (170 atoms): 3,037 to 6,193 s each on 4 vCPUs (AMD EPYC, Intel Xeon).", "r²SCAN relaxation, 128 runs (170 atoms): 350 to 2,711 s each on 16 vCPUs (AMD EPYC, Intel Xeon).", "HSE06 single point, 4 runs (170 atoms): 1,071 to 3,193 s each on 16 vCPUs (AMD EPYC, Intel Xeon)."]}